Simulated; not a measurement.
{"material": "amorphous Al₀.₇Nb₀.₃O₁.₈ on 4H-SiC", "family": "amorphous insulators on GaN and silicon carbide", "design": {"channel": "4H-SiC", "host": "Al", "guest": "Nb", "share": 0.3, "nitrogen": 0}, "what": "one cell of amorphous Al₀.₇Nb₀.₃O₁.₈", "formula": "Al28Nb12O72", "method": "Quenched from the melt with the learned potential PET-MAD, which also gave the vibrations, and relaxed with its cell in r²SCAN (our DFT code). The gap with vibrations is from one snapshot, so its difference from the gap at rest is noisy. A gap is at Γ. It passes over one filled level for every 20 anions, and up to as many empty ones that are spread over fewer than ten atoms. The number of empty levels that are passed over is 2 in r²SCAN, 2 in HSE06, and in dielectric-dependent PBE0 2 at rest and 3 in the snapshot. So those four gaps may not all end on the same level. With 2 empty levels passed over in each, and the same filled ones, the gaps would be 3.81, 4.92, 6.36 and 5.65 eV. Our DFT code is version 0.2.0, and VASP is version 6.6.1, in our patched build r10. PET-MAD gives forces in two ways, as the gradient of its energy and by a quicker direct prediction, which needn't agree with it. This cell was quenched with the gradient, and the glasses in the method's own check against measurements with the direct forces. The optical permittivity is from r²SCAN in VASP.", "check_against_measurements": {"summary": "Barriers for holes were compared with 18 photoemission values from three groups, mostly of simple oxides on GaN. A change of insulator within one group's values was 0.63 eV off, against 1.03 eV for predicting no change, but among the metal oxides alone it was hardly better than predicting no change. Barriers for electrons failed the same check (1.6 eV off, no better than no change), and oxynitrides, the interface's own dipole and the other properties are unchecked.", "properties": {"barrier for holes": {"bar": "missed, with an error in a change of 0.63 eV, where 0.5 was allowed and predicting no change gives 1.03", "least_change_taken_as_resolved": "0.65 eV"}}, "failed": {"barrier for electrons": "an error in a change of 1.63 eV, against a bar of 0.50 and 1.60 for predicting no change"}}, "known_limit": "Against 12 measured cases on GaN and SiC, ten of this method's conduction edges were within about 0.8 eV, as often high as low. MgO's was about 3 eV too low, and that of an oxide of Al and Ti 1.5 eV too high. So a change in the barrier for electrons between insulators was no better than predicting none.", "caveats": ["By our own rule, a cell is partly crystallised if its cations' strongest Bragg peak is over half a perfect crystal's. Glassy ones have 0.15 to 0.4 of it, and some lie between.", "The hybrid's gaps of these glasses can miss those of real films by about 2 eV either way. Silica's is 9.9 eV against a measured 8.9 (Afanas'ev and Stesmans, 2000), and MgO's barriers on GaN are 2.3 eV for holes and 0.1 for electrons, against a measured 1.2 and 2.8 (Supardan and colleagues, 2019)."], "quench_ps": 13.8, "partly_crystallised": false, "density_g_cm3": 3.402, "optical_permittivity_zz": 3.123, "gap_ev": {"r2scan": 3.811, "hse06": 4.922, "dielectric_dependent_pbe0": 6.362, "dielectric_dependent_pbe0_with_vibrations": 5.678}, "cations": {"Al": {"anions_around": 4.464, "median_bond_angstrom": 1.801}, "Nb": {"anions_around": 5.667, "median_bond_angstrom": 1.973}}, "largest_force_left_ev_angstrom": 0.034, "structure_from_learned_potential": {"lattice_angstrom": [[11.42, 0.0, 0.0], [0.0, 11.42, 0.0], [0.0, 0.0, 11.42]], "sites_fractional": [["Nb", 0.6002, 0.268, 0.4873], ["Al", 0.435, 0.8668, 0.0205], ["O", 0.3508, 0.8427, 0.1534], ["Al", 0.079, 0.4803, 0.5614], ["O", 0.2386, 0.4854, 0.0353], ["O", 0.3234, 0.9993, 0.5601], ["Nb", 0.4812, 0.5044, 0.726], ["Nb", 0.211, 0.8759, 0.214], ["Nb", 0.548, 0.074, 0.2143], ["O", 0.2624, 0.8952, 0.3804], ["Al", 0.2058, 0.8881, 0.533], ["O", 0.1457, 0.1675, 0.6973], ["O", 0.7095, 0.6473, 0.8937], ["O", 0.6756, 0.3998, 0.0486], ["O", 0.6406, 0.1893, 0.3556], ["O", 0.875, 0.0283, 0.3567], ["O", 0.5689, 0.2437, 0.1567], ["O", 0.7399, 0.6139, 0.1315], ["O", 0.5114, 0.907, 0.685], ["Nb", 0.4093, 0.4799, 0.3277], ["O", 0.5803, 0.8395, 0.9988], ["O", 0.0731, 0.9787, 0.5343], ["O", 0.0017, 0.8174, 0.7446], ["Nb", 0.2441, 0.1902, 0.2879], ["O", 0.4715, 0.4694, 0.9334], ["Al", 0.3528, 0.7185, 0.8529], ["O", 0.4404, 0.4785, 0.1606], ["O", 0.6989, 0.4342, 0.2951], ["O", 0.6257, 0.1038, 0.7498], ["O", 0.7128, 0.7595, 0.3687], ["O", 0.1284, 0.2791, 0.1749], ["Al", 0.701, 0.3256, 0.1889], ["Nb", 0.6655, 0.9701, 0.6805], ["Al", 0.9319, 0.4836, 0.3858], ["O", 0.1157, 0.876, 0.0696], ["O", 0.1839, 0.3933, 0.6175], ["Al", 0.1471, 0.8432, 0.8007], ["Al", 0.0, 0.723, 0.6175], ["O", 0.0755, 0.5939, 0.6691], ["Al", 0.5089, 0.7446, 0.6171], ["Al", 0.7365, 0.5349, 0.999], ["Nb", 0.1889, 0.334, 0.0119], ["O", 0.9256, 0.9703, 0.9235], ["O", 0.9624, 0.3158, 0.7418], ["O", 0.4651, 0.5942, 0.5923], ["O", 0.3418, 0.2777, 0.0624], ["Al", 0.1052, 0.1296, 0.5563], ["O", 0.1457, 0.1504, 0.9768], ["O", 0.1351, 0.7398, 0.2636], ["Al", 0.3985, 0.964, 0.4256], ["Al", 0.8881, 0.2875, 0.6039], ["O", 0.1508, 0.9839, 0.8524], ["O", 0.4658, 0.0196, 0.0921], ["O", 0.505, 0.7091, 0.7796], ["Al", 0.4877, 0.1941, 0.7391], ["Al", 0.8827, 0.9045, 0.7966], ["O", 0.95, 0.1576, 0.5465], ["Al", 0.835, 0.0884, 0.2192], ["Al", 0.9589, 0.3962, 0.8745], ["O", 0.8462, 0.9986, 0.679], ["Al", 0.171, 0.575, 0.7907], ["O", 0.6588, 0.7658, 0.5813], ["O", 0.5217, 0.2369, 0.8934], ["O", 0.5375, 0.6066, 0.3172], ["O", 0.1651, 0.1825, 0.4254], ["O", 0.833, 0.2427, 0.1913], ["O", 0.2976, 0.5847, 0.3765], ["O", 0.8513, 0.6437, 0.6502], ["O", 0.4572, 0.3479, 0.7025], ["O", 0.0662, 0.5523, 0.4261], ["Al", 0.7848, 0.7061, 0.5126], ["Al", 0.7719, 0.5771, 0.7664], ["O", 0.7301, 0.8604, 0.8009], ["O", 0.5371, 0.957, 0.3402], ["O", 0.7069, 0.9742, 0.5119], ["O", 0.3931, 0.6931, 0.9988], ["O", 0.949, 0.4009, 0.5193], ["Al", 0.2206, 0.1243, 0.833], ["O", 0.3659, 0.8765, 0.8731], ["Al", 0.3642, 0.9533, 0.7192], ["Al", 0.3806, 0.5505, 0.0379], ["O", 0.8425, 0.4906, 0.8824], ["Al", 0.6207, 0.7698, 0.8769], ["O", 0.512, 0.1688, 0.5768], ["Al", 0.137, 0.3198, 0.738], ["O", 0.2403, 0.2858, 0.853], ["O", 0.1274, 0.7527, 0.5148], ["O", 0.9969, 0.3392, 0.0115], ["O", 0.3158, 0.3427, 0.3069], ["Al", 0.9728, 0.3162, 0.164], ["O", 0.1852, 0.7106, 0.8641], ["O", 0.3257, 0.5716, 0.785], ["Nb", 0.694, 0.6011, 0.2871], ["O", 0.3866, 0.1076, 0.3246], ["O", 0.6461, 0.5013, 0.7261], ["O", 0.4674, 0.8247, 0.4867], ["O", 0.1906, 0.0493, 0.206], ["Nb", 0.4994, 0.326, 0.0177], ["O", 0.2496, 0.8464, 0.6837], ["O", 0.9602, 0.0684, 0.1361], ["Al", 0.6139, 0.8575, 0.4355], ["O", 0.902, 0.8151, 0.5206], ["O", 0.8187, 0.5841, 0.4171], ["Al", 0.1641, 0.6644, 0.3916], ["O", 0.1033, 0.4483, 0.8491], ["O", 0.7378, 0.2905, 0.5766], ["O", 0.6998, 0.0344, 0.1764], ["Nb", 0.0531, 0.0155, 0.0154], ["O", 0.9449, 0.4366, 0.2466], ["O", 0.5039, 0.3966, 0.4394], ["Nb", 0.8958, 0.9879, 0.5094], ["O", 0.3663, 0.0981, 0.7774]]}, "structure_after_r2scan": {"lattice_angstrom": [[11.296, -0.163, 0.129], [-0.163, 11.656, 0.105], [0.129, 0.105, 11.21]], "sites_fractional": [["Nb", 0.6002, 0.2807, 0.4881], ["Al", 0.4372, 0.8594, 0.0229], ["O", 0.3496, 0.8381, 0.1575], ["Al", 0.075, 0.4846, 0.5646], ["O", 0.2391, 0.4789, 0.0346], ["O", 0.3279, 0.999, 0.563], ["Nb", 0.4778, 0.5014, 0.7254], ["Nb", 0.2085, 0.8801, 0.213], ["Nb", 0.5429, 0.0717, 0.2047], ["O", 0.2623, 0.9007, 0.381], ["Al", 0.2059, 0.891, 0.5373], ["O", 0.1502, 0.1721, 0.6926], ["O", 0.7077, 0.6392, 0.8932], ["O", 0.6731, 0.3967, 0.0577], ["O", 0.6486, 0.2142, 0.3491], ["O", 0.8779, 0.028, 0.356], ["O", 0.5628, 0.2376, 0.1545], ["O", 0.7478, 0.6113, 0.1286], ["O", 0.5122, 0.9056, 0.6865], ["Nb", 0.4057, 0.4827, 0.3288], ["O", 0.583, 0.8294, 0.0032], ["O", 0.0749, 0.981, 0.5394], ["O", 0.001, 0.8146, 0.7504], ["Nb", 0.2488, 0.192, 0.276], ["O", 0.475, 0.4695, 0.9277], ["Al", 0.3508, 0.7154, 0.8557], ["O", 0.4436, 0.4741, 0.1581], ["O", 0.699, 0.4381, 0.3008], ["O", 0.6267, 0.1036, 0.7513], ["O", 0.7144, 0.7611, 0.3619], ["O", 0.1251, 0.2763, 0.1742], ["Al", 0.6938, 0.3165, 0.2098], ["Nb", 0.6656, 0.9716, 0.6856], ["Al", 0.9298, 0.4887, 0.3865], ["O", 0.1153, 0.8769, 0.0662], ["O", 0.1836, 0.3992, 0.6097], ["Al", 0.1474, 0.8413, 0.8097], ["Al", 0.9998, 0.7225, 0.6216], ["O", 0.071, 0.5929, 0.6756], ["Al", 0.5062, 0.742, 0.6167], ["Al", 0.737, 0.5284, 0.0004], ["Nb", 0.186, 0.3318, 0.006], ["O", 0.9243, 0.9673, 0.9264], ["O", 0.9636, 0.3104, 0.7415], ["O", 0.4586, 0.5951, 0.5922], ["O", 0.3384, 0.2738, 0.0674], ["Al", 0.1053, 0.1306, 0.5534], ["O", 0.1402, 0.1535, 0.9688], ["O", 0.1247, 0.7498, 0.2692], ["Al", 0.4017, 0.9635, 0.4262], ["Al", 0.8884, 0.2846, 0.6031], ["O", 0.1542, 0.9842, 0.849], ["O", 0.4673, 0.0116, 0.0815], ["O", 0.5044, 0.707, 0.7805], ["Al", 0.491, 0.1956, 0.739], ["Al", 0.8829, 0.9007, 0.7995], ["O", 0.9503, 0.1588, 0.5436], ["Al", 0.8346, 0.0931, 0.2208], ["Al", 0.9556, 0.391, 0.8729], ["O", 0.8497, 0.9986, 0.6831], ["Al", 0.1674, 0.5749, 0.7965], ["O", 0.6576, 0.7634, 0.5773], ["O", 0.5238, 0.2432, 0.8922], ["O", 0.5358, 0.6065, 0.3144], ["O", 0.1693, 0.1766, 0.4171], ["O", 0.8333, 0.2449, 0.1985], ["O", 0.2923, 0.5868, 0.3695], ["O", 0.8513, 0.6462, 0.647], ["O", 0.46, 0.3468, 0.6978], ["O", 0.0608, 0.5623, 0.431], ["Al", 0.7856, 0.7092, 0.508], ["Al", 0.7713, 0.574, 0.7638], ["O", 0.729, 0.8559, 0.8011], ["O", 0.542, 0.9618, 0.3418], ["O", 0.7085, 0.9722, 0.5141], ["O", 0.3923, 0.6872, 0.0026], ["O", 0.946, 0.4033, 0.5199], ["Al", 0.222, 0.1263, 0.8286], ["O", 0.3655, 0.8708, 0.8773], ["Al", 0.3649, 0.9522, 0.7241], ["Al", 0.3825, 0.5452, 0.0354], ["O", 0.8416, 0.4859, 0.8785], ["Al", 0.6218, 0.7606, 0.8795], ["O", 0.5139, 0.1728, 0.5736], ["Al", 0.1419, 0.3204, 0.7332], ["O", 0.2479, 0.2876, 0.8473], ["O", 0.1289, 0.7554, 0.5197], ["O", 0.995, 0.3382, 0.0127], ["O", 0.3164, 0.3425, 0.308], ["Al", 0.9721, 0.32, 0.169], ["O", 0.1819, 0.7073, 0.8696], ["O", 0.3224, 0.57, 0.7901], ["Nb", 0.6955, 0.6016, 0.2856], ["O", 0.3916, 0.1085, 0.3136], ["O", 0.6436, 0.5046, 0.7178], ["O", 0.4653, 0.8238, 0.4864], ["O", 0.1926, 0.05, 0.196], ["Nb", 0.4994, 0.3276, 0.0196], ["O", 0.2508, 0.8441, 0.6878], ["O", 0.9594, 0.0711, 0.1351], ["Al", 0.6157, 0.856, 0.4328], ["O", 0.9046, 0.8185, 0.5198], ["O", 0.8181, 0.5885, 0.4159], ["Al", 0.164, 0.6708, 0.393], ["O", 0.1052, 0.4411, 0.8486], ["O", 0.7362, 0.2945, 0.5817], ["O", 0.6997, 0.041, 0.1739], ["Nb", 0.0529, 0.0154, 0.0155], ["O", 0.9511, 0.4405, 0.2475], ["O", 0.4992, 0.4032, 0.4435], ["Nb", 0.8975, 0.9857, 0.5106], ["O", 0.37, 0.0959, 0.7793]]}, "run_times": ["r²SCAN and HSE06 on the channel's crystal in our DFT code (8 atoms): 8 s on 16 vCPUs (Intel Xeon).", "melt and quench of the insulator on the channel with PET-MAD, 10 runs (292 atoms): 1,236 to 1,705 s each on 16 vCPUs (AMD EPYC, Intel Xeon).", "r²SCAN relaxation of the stack in our DFT code, 10 runs (388 atoms): 157 to 416 s each on 16 vCPUs (AMD EPYC, Intel Xeon).", "melt, quench and vibrations of the glass with PET-MAD, on its energy's gradient, 6 runs (112 atoms): 5,863 to 6,122 s each on 4 vCPUs (AMD EPYC).", "r²SCAN relaxation of the glass in our DFT code, 6 runs (112 atoms): 132 to 457 s each on 16 vCPUs (AMD EPYC).", "levels of the glass in our DFT code, once with HSE06 and twice with dielectric-dependent PBE0, 6 runs (112 atoms): 163 to 801 s each on 16 vCPUs (AMD EPYC, Intel Xeon)."]}